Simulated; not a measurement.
{"material": "amorphous La₀.₈Sn₀.₂O₁.₆ on GaN", "family": "amorphous insulators on GaN and silicon carbide", "design": {"channel": "GaN", "host": "La", "guest": "Sn", "share": 0.2, "nitrogen": 0}, "what": "one cell of amorphous La₀.₈Sn₀.₂O₁.₆", "formula": "La28Sn7O56", "method": "Quenched from the melt with the learned potential PET-MAD, which also gave the vibrations, and relaxed with its cell in r²SCAN (our DFT code). The gap with vibrations is from one snapshot, so its difference from the gap at rest is noisy. A gap is at Γ. It passes over one filled level for every 20 anions, and up to as many empty ones that are spread over fewer than ten atoms. The optical permittivity is from r²SCAN in VASP.", "check_against_measurements": {"summary": "Barriers for holes were compared with 18 photoemission values from three groups, mostly of simple oxides on GaN. A change of insulator within one group's values was 0.63 eV off, against 1.03 eV for predicting no change, but among the metal oxides alone it was hardly better than predicting no change. Barriers for electrons failed the same check (1.6 eV off, no better than no change), and oxynitrides, the interface's own dipole and the other properties are unchecked.", "properties": {"barrier for holes": {"bar": "missed, with an error in a change of 0.63 eV, where 0.5 was allowed and predicting no change gives 1.03", "least_change_taken_as_resolved": "0.65 eV"}}, "failed": {"barrier for electrons": "an error in a change of 1.63 eV, against a bar of 0.50 and 1.60 for predicting no change"}}, "known_limit": "Against 12 measured cases on GaN and SiC, ten of this method's conduction edges were within about 0.8 eV, as often high as low. MgO's was about 3 eV too low, and that of an oxide of Al and Ti 1.5 eV too high. So a change in the barrier for electrons between insulators was no better than predicting none.", "caveats": ["By our own rule, a cell is partly crystallised if its cations' strongest Bragg peak is over half a perfect crystal's. Glassy ones have 0.15 to 0.4 of it, and some lie between.", "The hybrid's gaps of these glasses can miss those of real films by about 2 eV either way. Silica's is 9.9 eV against a measured 8.9 (Afanas'ev and Stesmans, 2000), and MgO's barriers on GaN are 2.3 eV for holes and 0.1 for electrons, against a measured 1.2 and 2.8 (Supardan and colleagues, 2019)."], "quench_ps": 14.4, "partly_crystallised": true, "density_g_cm3": 6.297, "optical_permittivity_zz": 4.198, "gap_ev": {"r2scan": 3.381, "hse06": 4.357, "dielectric_dependent_pbe0": 4.99, "dielectric_dependent_pbe0_with_vibrations": 4.96}, "cations": {"La": {"anions_around": 6.75, "median_bond_angstrom": 2.463}, "Sn": {"anions_around": 5.429, "median_bond_angstrom": 2.059}}, "largest_force_left_ev_angstrom": 0.034, "structure_from_learned_potential": {"lattice_angstrom": [[11.395, 0.0, 0.0], [0.0, 11.395, 0.0], [0.0, 0.0, 11.395]], "sites_fractional": [["O", 0.0233, 0.3683, 0.6613], ["La", 0.5245, 0.2602, 0.2552], ["O", 0.619, 0.1226, 0.9908], ["O", 0.9327, 0.1965, 0.1417], ["La", 0.4346, 0.7621, 0.8843], ["Sn", 0.8896, 0.4757, 0.6145], ["O", 0.1462, 0.4027, 0.162], ["O", 0.2019, 0.0205, 0.1897], ["La", 0.654, 0.5454, 0.0715], ["O", 0.7569, 0.9104, 0.1697], ["La", 0.5107, 0.1341, 0.8031], ["O", 0.3482, 0.67, 0.0496], ["O", 0.0186, 0.3219, 0.3907], ["O", 0.9789, 0.9509, 0.6179], ["O", 0.0311, 0.5991, 0.929], ["La", 0.9933, 0.4207, 0.0264], ["Sn", 0.6712, 0.229, 0.5757], ["O", 0.8097, 0.5047, 0.7686], ["O", 0.2111, 0.564, 0.5312], ["O", 0.0524, 0.103, 0.7801], ["O", 0.4945, 0.5307, 0.5326], ["La", 0.3972, 0.0535, 0.4898], ["La", 0.8732, 0.694, 0.8354], ["O", 0.2443, 0.8872, 0.5196], ["La", 0.6132, 0.5347, 0.71], ["O", 0.4674, 0.0411, 0.2822], ["La", 0.986, 0.1733, 0.5485], ["O", 0.4248, 0.4469, 0.1059], ["O", 0.3156, 0.0882, 0.711], ["La", 0.1583, 0.7408, 0.0091], ["O", 0.6487, 0.4277, 0.2659], ["La", 0.8782, 0.7292, 0.193], ["O", 0.7496, 0.8822, 0.4275], ["O", 0.2356, 0.729, 0.7949], ["La", 0.8967, 0.7757, 0.5289], ["O", 0.2443, 0.9331, 0.9513], ["O", 0.6881, 0.6696, 0.2381], ["La", 0.8267, 0.0346, 0.3132], ["O", 0.4562, 0.6753, 0.3146], ["O", 0.8161, 0.1445, 0.6783], ["Sn", 0.8981, 0.0099, 0.77], ["O", 0.5964, 0.6333, 0.8958], ["La", 0.3678, 0.7063, 0.5174], ["O", 0.7202, 0.6762, 0.5936], ["O", 0.3817, 0.2645, 0.919], ["O", 0.5771, 0.0762, 0.6074], ["La", 0.6875, 0.9102, 0.9782], ["La", 0.6214, 0.8679, 0.631], ["O", 0.2277, 0.4432, 0.919], ["O", 0.9809, 0.6323, 0.6598], ["O", 0.9308, 0.5152, 0.1929], ["La", 0.3763, 0.0297, 0.0882], ["O", 0.7386, 0.3976, 0.5485], ["O", 0.1996, 0.6763, 0.2375], ["La", 0.1452, 0.8799, 0.3243], ["O", 0.2531, 0.1986, 0.4518], ["Sn", 0.2788, 0.3408, 0.0606], ["O", 0.7802, 0.3678, 0.0314], ["La", 0.1778, 0.9202, 0.7253], ["O", 0.4915, 0.8662, 0.4722], ["O", 0.002, 0.7464, 0.3651], ["O", 0.4806, 0.7236, 0.6858], ["O", 0.8517, 0.0676, 0.9425], ["La", 0.1477, 0.2058, 0.278], ["La", 0.6518, 0.5679, 0.4118], ["Sn", 0.3517, 0.5853, 0.2061], ["O", 0.0325, 0.8556, 0.1311], ["La", 0.0922, 0.5323, 0.3532], ["O", 0.8903, 0.5395, 0.4485], ["La", 0.1955, 0.2363, 0.7923], ["La", 0.838, 0.3494, 0.2994], ["O", 0.7974, 0.1893, 0.4488], ["O", 0.0225, 0.0519, 0.373], ["La", 0.0564, 0.0316, 0.0204], ["O", 0.0066, 0.8803, 0.8628], ["O", 0.5385, 0.9319, 0.8248], ["O", 0.7907, 0.6986, 0.0153], ["O", 0.5272, 0.2552, 0.4565], ["O", 0.5112, 0.8737, 0.0757], ["Sn", 0.4007, 0.4332, 0.8508], ["O", 0.1521, 0.222, 0.9958], ["O", 0.5776, 0.3065, 0.7114], ["O", 0.3116, 0.46, 0.3266], ["La", 0.5732, 0.8529, 0.2792], ["La", 0.1546, 0.553, 0.7292], ["La", 0.3552, 0.3816, 0.5058], ["O", 0.779, 0.8789, 0.7737], ["O", 0.7105, 0.1862, 0.2148], ["O", 0.301, 0.3917, 0.7026], ["O", 0.3397, 0.2213, 0.1712], ["Sn", 0.7721, 0.1935, 0.0475]]}, "structure_after_r2scan": {"lattice_angstrom": [[11.634, 0.3, -0.35], [0.3, 11.29, -0.026], [-0.35, -0.026, 11.293]], "sites_fractional": [["O", 0.037, 0.3704, 0.667], ["La", 0.5237, 0.2632, 0.2482], ["O", 0.6208, 0.1379, 0.9722], ["O", 0.9327, 0.2129, 0.1334], ["La", 0.4313, 0.7691, 0.8854], ["Sn", 0.8938, 0.4781, 0.623], ["O", 0.1366, 0.4045, 0.1743], ["O", 0.2075, 0.0156, 0.1997], ["La", 0.6516, 0.5429, 0.0821], ["O", 0.7606, 0.9034, 0.1646], ["La", 0.4983, 0.1447, 0.7933], ["O", 0.3518, 0.6673, 0.051], ["O", 0.0181, 0.3208, 0.3982], ["O", 0.9762, 0.945, 0.6159], ["O", 0.9958, 0.6259, 0.9881], ["La", 0.9745, 0.4196, 0.0221], ["Sn", 0.6764, 0.2231, 0.5745], ["O", 0.8301, 0.497, 0.7841], ["O", 0.2217, 0.5581, 0.5214], ["O", 0.0524, 0.106, 0.7769], ["O", 0.5107, 0.53, 0.5334], ["La", 0.4069, 0.0499, 0.4699], ["La", 0.8724, 0.6998, 0.8314], ["O", 0.2521, 0.8855, 0.5179], ["La", 0.6209, 0.5175, 0.7133], ["O", 0.4805, 0.0414, 0.2786], ["La", 0.9807, 0.1726, 0.5513], ["O", 0.4119, 0.4374, 0.0917], ["O", 0.3028, 0.0997, 0.719], ["La", 0.1584, 0.742, 0.0066], ["O", 0.646, 0.4289, 0.2594], ["La", 0.8836, 0.7227, 0.161], ["O", 0.7437, 0.8856, 0.4296], ["O", 0.2412, 0.7302, 0.7938], ["La", 0.8935, 0.7688, 0.519], ["O", 0.2453, 0.9312, 0.95], ["O", 0.7062, 0.6675, 0.2396], ["La", 0.8261, 0.0265, 0.3123], ["O", 0.4738, 0.6685, 0.3071], ["O", 0.8181, 0.1495, 0.6796], ["Sn", 0.9013, 0.0097, 0.7685], ["O", 0.5208, 0.5461, 0.8966], ["La", 0.3797, 0.7055, 0.5119], ["O", 0.7341, 0.6695, 0.6094], ["O", 0.3706, 0.2686, 0.9297], ["O", 0.5763, 0.0762, 0.6068], ["La", 0.6823, 0.9259, 0.9715], ["La", 0.6215, 0.8641, 0.6355], ["O", 0.2163, 0.4633, 0.9307], ["O", 0.9854, 0.6328, 0.6682], ["O", 0.913, 0.5053, 0.1912], ["La", 0.3689, 0.0296, 0.089], ["O", 0.7481, 0.3941, 0.5583], ["O", 0.2081, 0.6725, 0.247], ["La", 0.1378, 0.8749, 0.3249], ["O", 0.2704, 0.209, 0.4541], ["Sn", 0.2584, 0.3388, 0.0709], ["O", 0.7663, 0.3744, 0.0197], ["La", 0.1795, 0.9284, 0.72], ["O", 0.4965, 0.856, 0.4657], ["O", 0.9919, 0.7404, 0.3507], ["O", 0.4924, 0.7179, 0.6944], ["O", 0.854, 0.0711, 0.9401], ["La", 0.1471, 0.2041, 0.289], ["La", 0.6612, 0.567, 0.4132], ["Sn", 0.357, 0.583, 0.2095], ["O", 0.0341, 0.8609, 0.1282], ["La", 0.0857, 0.5299, 0.351], ["O", 0.8923, 0.5397, 0.4547], ["La", 0.1877, 0.2489, 0.7902], ["La", 0.839, 0.3431, 0.2965], ["O", 0.7965, 0.1847, 0.4469], ["O", 0.022, 0.0542, 0.3749], ["La", 0.0553, 0.0372, 0.0192], ["O", 0.0107, 0.8816, 0.8632], ["O", 0.5293, 0.9367, 0.8201], ["O", 0.7366, 0.7016, 0.9788], ["O", 0.538, 0.2538, 0.4485], ["O", 0.5116, 0.8755, 0.0672], ["Sn", 0.3896, 0.4458, 0.9023], ["O", 0.1394, 0.2329, 0.9913], ["O", 0.5771, 0.3084, 0.697], ["O", 0.3495, 0.4476, 0.3218], ["La", 0.5835, 0.8465, 0.2731], ["La", 0.1698, 0.5588, 0.7116], ["La", 0.3774, 0.3802, 0.5157], ["O", 0.7792, 0.8901, 0.776], ["O", 0.7147, 0.1829, 0.2033], ["O", 0.3388, 0.4199, 0.7297], ["O", 0.3312, 0.2193, 0.1797], ["Sn", 0.7712, 0.1994, 0.0387]]}, "run_times": ["r²SCAN and HSE06 on the channel's crystal in our DFT code (4 atoms): 11 s on 16 vCPUs (Intel Xeon).", "melt, quench and vibrations of the glass with PET-MAD, 6 runs (91 atoms): 1,310 to 1,636 s each on 4 vCPUs (AMD EPYC).", "r²SCAN relaxation of the glass in our DFT code, 6 runs (91 atoms): 396 to 929 s each on 16 vCPUs (Intel Xeon).", "levels of the glass in our DFT code, once with HSE06 and twice with dielectric-dependent PBE0, 6 runs (91 atoms): 290 to 1,377 s each on 16 vCPUs (Intel Xeon).", "melt and quench of the insulator on the channel with PET-MAD, 10 runs (281 atoms): 1,137 to 1,614 s each on 16 vCPUs (AMD EPYC).", "r²SCAN relaxation of the stack in our DFT code, 10 runs (371 atoms): 678 to 2,433 s each on 16 vCPUs (AMD EPYC, Intel Xeon)."]}